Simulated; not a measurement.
{"formula": "CsPbBr3", "space_group": "Pnma", "property": "the electronic and static permittivities, Born charges and optical vibrations at Γ", "method": {"name": "the dielectric response, starting from the crystal as relaxed in r²SCANh", "program": "our DFT code", "run_in": "r²SCANh", "by_quantity": ["birefringence: r²SCANh, of the electrons alone, at long wavelengths; in size", "refractive index: r²SCANh, of the electrons alone, at long wavelengths"], "in_general": "Perturbation theory gives the electronic permittivity and, except in most magnets, the Born charges. Where it can't take the ground state's functional, another stands in. Harmonic vibrations give the ions' part. Against measurements, r²SCAN's electronic permittivity was typically 5% off (HSE06's 2%), at worst 31% high or 66% low, and the top frequency 3%. Across 120 crystals, r²SCAN's static permittivity was typically 4% off below 20, and 21% above. Our DFT code gives the electrons' response and force constants. A repeat uses VASP. Our own scripts take slopes where runs give only forces or Berry phases, impose symmetry and sum rules, find the modes, and apply Gonze and Lee's formulas.", "caveats": ["Our DFT code calculated the response to a field and the vibrations at Γ by perturbation theory in r²SCANh, for the relaxed crystal. The force constants come from a coarser k-mesh than usual, and are corrected by the change that r²SCAN shows between the two. The field's k-mesh was a little too coarse. So the response is corrected by two thirds of the change that r²SCAN shows from that mesh to a converged one, since HSE06's electronic permittivity changed by about that share in our tests."]}, "values": {"electronic_permittivity": 3.86, "static_permittivity": 23.2, "refractive_index": 1.965, "birefringence": 0.034, "lowest_optical_vibration_at_Γ_in_cm⁻¹": 22, "highest_vibration_at_Γ_without_the_longitudinal_shift_in_cm⁻¹": 153, "highest_vibration_at_Γ_with_the_longitudinal_shift_in_cm⁻¹": 153}, "structure": {"cell": {"a": 8.454, "b": 11.804, "c": 8.128}, "sites": [["Cs", "4c", 0.0618, 0.25, 0.4815], ["Pb", "4a", 0, 0, 0], ["Br", "4c", 0.4912, 0.25, 0.5692], ["Br", "8d", 0.2032, 0.536, 0.6998]], "relaxed_in": "r²SCANh", "starting_structure": "a measured one from the Crystallography Open Database"}, "notes_on_the_results": {"notes": ["Our DFT code calculated the response to a field and the vibrations at Γ by perturbation theory in r²SCANh, for the relaxed crystal. The force constants come from a coarser k-mesh than usual, and are corrected by the change that r²SCAN shows between the two. The field's k-mesh was a little too coarse. So the response is corrected by two thirds of the change that r²SCAN shows from that mesh to a converged one, since HSE06's electronic permittivity changed by about that share in our tests. Uncorrected, its mean is 3.78.", "Electronic permittivity ε∞, with the ions held: 3.88 along a, 3.92 along b and 3.79 along c, with a mean of 3.86. Well below the gap and above the vibrations, the mean gives a refractive index of 1.965, and the birefringence is 0.034.", "Born charges in e, as means over directions: Cs +1.27, Pb +3.97, Br1 −1.77 (principal values −3.78, −0.81 and −0.71), Br2 −1.74 (principal values −3.65, −0.79 and −0.77).", "Static permittivity, with the ions free and the cell held: 24.5 along a, 23.0 along b and 22.2 along c, with a mean of 23.2. Of the 19.4 that the ions add to the mean, 3.28 comes from the vibration at 62 cm⁻¹ (kinetic energy 58% Br, 31% Cs and 11% Pb), 2.23 from that at 60 cm⁻¹ (79% Br, 11% Pb and 10% Cs) and 2.09 from that at 58 cm⁻¹ (52% Br, 27% Cs and 21% Pb). The lowest vibration that adds 0.1 or more is at 27 cm⁻¹ (63% Pb and 36% Br), and adds 0.24. The polar vibrations' mean frequency, weighted by what each adds and taken over inverse squares, is 54 cm⁻¹.", "Optical vibrations at Γ, without the longitudinal shift, run from 22 to 153 cm⁻¹, and number 57. The lowest one's kinetic energy is 41% Br, 40% Pb and 19% Cs, and the highest one's 100% Br. With the field that a long polar wave brings, the polar vibrations reach 147 cm⁻¹ at most, so the highest frequency is still the 153 of one that isn't polar."]}, "run_times": {"this_calculation": ["Our DFT code, r²SCANh DFPT Γ-point phonons with their ground state (20 atoms, 4 k-points): 29 min on 32 vCPUs (AMD EPYC).", "Our DFT code, r²SCAN DFPT Γ-point phonons with their ground state, 2 runs (20 atoms): 1.7 min (4 k-points) and 11 min (24 k-points) on 16 vCPUs.", "Our DFT code, r²SCANh single point (20 atoms, 8 k-points): 2.5 min on 16 vCPUs (Intel Xeon).", "Our DFT code, r²SCANh DFPT permittivity and Born charges with their ground state (20 atoms, 8 k-points): 49 min on 32 vCPUs (Intel Xeon).", "Our DFT code, r²SCAN DFPT permittivity and Born charges with their ground state, 2 runs (20 atoms): 2.1 min (8 k-points) and 6.2 min (24 k-points, 600-point k-mesh for the field's response in a reduced basis) on 16 vCPUs.", "Together these used 48 vCPU-hours."]}}